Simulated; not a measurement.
{"formula": "Ti3Pd2Si3", "space_group": "Cmcm", "property": "optical response and colour of a metal", "method": {"name": "r²SCAN", "program": "dft", "known_error": "In our tests on 21 metals, its reflectance near 633 nm missed the measured one by 4 percentage points in the median, but by 19 to 28 in copper, TiN and AuAl₂, and in an earlier test by 38 in VN."}, "notes": ["The spectrum is that of independent particles, without local fields or spin–orbit coupling. The free electrons' damping isn't calculated, but taken as 0.1 eV. The transitions between bands are smeared by 0.1 eV, and their lifetimes, which would smooth peaks and dips, are left out.", "A reflectance is a flat surface's at normal incidence, and the colour is that of its mirror reflection in daylight. They and ε are means over polarisations. The film is free-standing and has that mean ε, and the sunlight is AM1.5G. The sphere is far smaller than the wavelength, and a value for a range is a mean over photon energy.", "The lowest plasmon is taken as the first energy at which ε₁ rises through zero with an ε₂ under 2, or under 5 if that zero is sharp. The strongest peak of energy loss can lie far higher. Over 8 eV ε₁ often grazes zero, so the plasmon can be many eV wide, and another zero could have counted. Its energy hasn't been tested against measurement."], "structure": {"cell": {"a": 3.761, "b": 10.182, "c": 12.52}, "sites": [["Ti", "4c", 0, 0.1347, 0.25], ["Ti", "8f", 0, 0.4406, 0.1221], ["Pd", "8f", 0, 0.2734, 0.5887], ["Si", "4c", 0, 0.8581, 0.25], ["Si", "8f", 0, 0.0982, 0.0437]], "relaxed_in": "r²SCAN", "starting_structure": "a guess, made by putting other elements into a known structure and scaling its cell"}, "values": {"unscreened_plasma_energy_of_free_electrons_eV": 2.74, "least_unscreened_plasma_energy_over_polarisations_eV": 2.4, "polarisation_of_plasmon_and_onset": "along b", "lowest_plasmon_eV": 18.35, "interband_onset_eV": null, "reflectance_percent": {"450 nm": 47, "550 nm": 50, "633 nm": 52, "650 nm": 53}, "permittivity_at_633_nm": {"ε1": 1.5, "ε2": 19}, "interband_ε2": {"0.5 eV": 46, "0.75 eV": 43, "1 eV": 34, "1.25 eV": 29, "1.5 eV": 27, "2 eV": 19, "3 eV": 13, "5 eV": 10}, "colour_CIELAB": {"L*": 76, "a*": 0, "b*": 3, "C*": 3}, "sunlight_absorbed_by_an_opaque_piece_percent": 46, "daylight_through_a_10_nm_film_percent": 25, "width_of_hyperbolic_range_eV": 0.0, "absorption_of_a_small_sphere_in_water_um2_per_um3": {"400 to 700 nm": 15, "700 to 1350 nm": 4.9}, "mean_interband_ε2_from_800_to_2500_nm": 36}, "ground_state": {"method": "r²SCAN", "program": "dft", "energy_above_hull_meV_per_atom": 67, "magnetic_order": "none"}, "notes_on_the_results": {"notes": ["The free electrons' plasma energy is 2.74 eV (2.4 along a, 3.3 along b and 2.5 along c). The plasmon is given for light polarised along b, where the crystal conducts best. That polarisation's ε₁ first rises through zero at 0.63 eV, but with an ε₂ of 33 that is too damped to count as a plasmon. The lowest zero that is sharp, or has little loss, is the plasmon at 18.35 eV.", "For light polarised along b, the ε₂ of the transitions between bands is already over 1 at 0.3 eV, the lowest energy that is looked at, so no onset is given. A clear window, in which it stays under 1 just above the plasmon, is looked for only where the plasmon lies under 5 eV.", "At 633 nm, by axis, ε is 3.6 + 19i along a, −2.1 + 20i along b and 2.9 + 19i along c. Depending on the polarisation, it reflects 50% along a, 56% along b and 50% along c, a contrast of 6 points.", "The absorption of a small sphere of it in water has no strong, clear peak between 0.5 and 5 eV, but rises to 44 μm² per μm³ by 5 eV. The sphere's plasmon needs ε₁ near −3.5 and a small ε₂.", "From 4.94 eV to 6.58 eV, ε₁ is negative for one polarisation and positive for another, and that is the widest of several such stretches. But to count as hyperbolic it has to be larger in size than ε₂ in both, and no such range is 0.05 eV wide. Within that stretch it comes nearest at 5.60 eV, where ε is −2.9 + 9.0i along a, 1.4 + 8.3i along b and −0.09 + 9.8i along c."]}, "run_times": {"this_property": ["r²SCAN single point with independent-particle optics (16 atoms, 288 k-points, 144-point k-mesh for the optics, 209 bands, k·p interpolation between the k-points): 36 s on 16 vCPUs (AMD EPYC)."]}}